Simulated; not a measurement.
{"formula": "BaZrV2O8", "space_group": "P-3m1", "property": "surface energy and band edges", "of": {"face": "(1 0 -1 1)", "termination": "half a plane of BaO2, with O at 1.41 Å beneath it as cut"}, "method": {"name": "r²SCAN on a slab", "program": "dft"}, "notes": ["The cut leaves half of one plane on each side, and a face that ends in a whole plane can have very different values.", "The cut breaks 12.1 Ba–O (2.84 to 3.25 Å) and 4.0 Zr–O (2.08 Å) bonds per nm², for the two new faces together.", "The slab is bare and stoichiometric. A learned potential (PET-OMat) chose its cut and starting positions, from which r²SCAN relaxed it, with its middle held.", "The remaining notes are on the crystal's structure and ground state.", "In our tests on thirteen oxides of pentavalent V, the gap in r²SCAN was from 13% narrower than the measured one to 30% wider, and more often wider."], "caution": "Some of these results are doubtful; see the notes after them.", "values": {"surface_energy_J_per_m2": null, "ionisation_energy_eV": null, "electron_affinity_eV": null}, "structure": {"cell": {"a": 5.627, "c": 7.311}, "sites": [["Ba", "1a", 0, 0, 0], ["Zr", "1b", 0, 0, 0.5], ["V", "2d", "1/3", "2/3", 0.2462], ["O", "2d", "1/3", "2/3", 0.0217], ["O", "6i", 0.1648, 0.8352, 0.3196]], "relaxed_in": "r²SCAN", "starting_structure": "a calculated one, made by putting other elements into a structure from the Materials Project or the Crystallography Open Database and relaxing it with the learned potential PET-OMat", "slab": {"atoms": 120, "thickness_A": 20.3, "surface_cell": {"a": 9.23, "b": 11.25, "gamma": 107.8}}}, "ground_state": {"method": "r²SCAN", "program": "dft", "energy_above_hull_meV_per_atom": 0, "magnetic_order": "none"}, "notes_on_the_results": {"notes": ["More than 3.5 Å below the face, neighbouring atoms move 0.5 Å against each other as the slab relaxes, so it may no longer be a piece of this crystal. So its figures are unreliable, and none is given as a value."], "on_the_method": {"known_error": "None applies, since it gives no value."}}, "run_times": {"this_property": ["The learned potential PET-OMat, first guess at the structure, which DFT may not use (12 atoms): 11 s on 4 vCPUs (AMD EPYC).", "The learned potential PET-OMat, screening and relaxations of candidate slabs, 3 runs (at most 128 atoms): from 2.7 min (1 face) to 11 min (12 faces) on 16 vCPUs, summing to 19 min.", "r²SCAN relaxation in a fixed cell, 6 runs (cell with vacuum): from 18 s (48 atoms, 6 k-points, 7 steps) to 69 s (120 atoms, 4 k-points, 12 steps) on 16 vCPUs, summing to 4.5 min.", "r²SCAN single point, 7 runs (cell with vacuum): from 7 s (48 atoms, 6 k-points) to 36 s (120 atoms, 6 k-points) on 16 vCPUs (AMD EPYC), summing to 2.1 min.", "r²SCAN single point, 4 runs: from 14 s (12 atoms, 72 k-points) to 47 s (48 atoms, 3 k-points, cell with vacuum) on 4 vCPUs (Intel Xeon), summing to 1.8 min.", "r²SCAN single point with band energies, 3 runs (cell with vacuum): from 38 s (72 atoms, 8 k-points, bands at 18 k-points) to 1.7 min (72 atoms, 12 k-points, bands at 18 k-points) on 16 vCPUs, summing to 3.4 min.", "r²SCAN single point with band energies (12 atoms, 36 k-points, bands at 1 k-point): 4 s on 4 vCPUs (Intel Xeon).", "HSE06 single point with band energies (12 atoms, 36 k-points, bands at 1 k-point): 6 s on 16 vCPUs (AMD EPYC).", "HSE06 single point, 2 runs (48 atoms, cell with vacuum): 25 s (3 k-points) and 2.7 min (6 k-points) on 16 vCPUs.", "Together these used 8.7 vCPU-hours.", "These runs were for 3 cuts of its faces together."]}}